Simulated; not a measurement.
{"material": "amorphous Si₅₀K₃₀Ge₂₀ oxide", "nominal_atomic_percent": {"Ge": 7.84, "K": 11.76, "O": 60.78, "Si": 19.61}, "how_its_cells_were_made": "The learned potential PET-MAD-S 1.6 cooled 6 melts of about 102 atoms (starting temperature 3700 to 4200 K) at 81 to 91 K/ps, with its pressure corrected to DFT's, to 45% of their starting temperature, and then to 300 K in a few ps. VASP, in r²SCAN+rVV10 without spin, then relaxed each glass's atoms and volume at 0 K. Springs kept the hot anions from pairing. So fast a quench leaves more disorder than a real glass has, and the composition may really crystallise or unmix.", "cell": "Number 1 of 6. One cell's values scatter about the glass's.", "atoms_in_the_cell": {"Ge": 8, "K": 12, "O": 62, "Si": 20}, "structure": {"method": "A learned potential's quench, last relaxed in r²SCAN+rVV10 by our DFT code.", "cubic_cell_side_angstrom": 11.609, "positions_angstrom": {"Ge": [[2.91, 5.67, 9.24], [8.9, 6.26, 9.4], [5.41, 5.38, 3.37], [6.92, 0.48, 9.67], [1.98, 10.37, 3.16], [10.66, 8.19, 11.27], [9.3, 5.84, 0.82], [10.11, 10.98, 0.89]], "K": [[3.7, 2.37, 4.58], [5.6, 6.5, 0.05], [3.59, 11.2, 6.34], [1.88, 6.22, 4.41], [0.01, 4.81, 9.7], [6.63, 3.97, 9.18], [3.78, 1.7, 9.67], [2.7, 1.17, 1.19], [6.67, 0.63, 3.15], [10.88, 5.07, 6.06], [11.43, 1.82, 4.24], [5.9, 8.76, 3.23]], "O": [[3.64, 9.8, 2.55], [6.13, 1.15, 8.26], [10.86, 5.09, 0.64], [11.4, 4.55, 3.37], [8.64, 5.14, 2.24], [5.78, 4.62, 1.84], [0.97, 10.47, 6.55], [1.49, 9.96, 1.44], [7.42, 7.0, 8.79], [5.66, 4.17, 4.69], [0.61, 2.77, 8.0], [0.8, 0.2, 8.85], [1.48, 9.05, 4.19], [4.45, 6.51, 9.09], [9.61, 7.56, 0.93], [10.53, 9.92, 11.15], [10.07, 1.36, 8.7], [4.73, 2.19, 2.15], [7.69, 1.87, 10.4], [6.88, 6.41, 3.67], [8.13, 7.74, 6.3], [1.3, 8.03, 6.34], [3.01, 1.92, 7.18], [8.31, 5.59, 10.99], [0.26, 2.2, 10.48], [2.5, 5.65, 10.94], [5.71, 11.38, 10.67], [3.02, 7.75, 0.84], [10.13, 7.47, 9.76], [1.8, 4.16, 6.1], [8.67, 9.49, 4.39], [0.66, 7.52, 11.44], [10.08, 9.98, 2.27], [5.87, 0.7, 5.61], [11.12, 10.5, 4.61], [0.61, 3.08, 1.29], [0.78, 9.13, 8.74], [4.14, 6.45, 3.42], [2.07, 0.36, 3.67], [1.49, 5.67, 1.67], [8.3, 4.54, 4.83], [8.6, 0.23, 0.6], [5.65, 7.93, 7.22], [3.26, 8.64, 8.01], [2.82, 4.06, 8.67], [5.28, 9.01, 9.63], [7.06, 2.93, 6.59], [10.66, 8.37, 5.78], [6.7, 5.52, 6.73], [11.35, 0.64, 0.95], [7.19, 2.47, 1.28], [9.45, 5.06, 8.36], [9.69, 2.62, 0.36], [1.63, 6.62, 8.52], [9.21, 0.48, 3.62], [8.21, 11.04, 9.19], [8.31, 0.63, 6.87], [9.38, 6.88, 4.17], [5.96, 9.08, 0.62], [10.3, 10.56, 7.78], [5.17, 3.28, 11.26], [3.64, 10.12, 11.43]], "Si": [[2.99, 9.36, 1.1], [6.92, 4.26, 5.7], [9.2, 8.16, 5.16], [8.34, 5.73, 3.7], [0.3, 10.5, 8.02], [0.24, 4.61, 1.89], [11.24, 2.15, 0.38], [0.03, 1.63, 8.97], [4.68, 8.05, 8.51], [6.8, 1.29, 6.72], [0.41, 9.3, 5.45], [5.25, 9.84, 11.06], [5.59, 3.09, 1.17], [2.12, 3.21, 7.32], [1.71, 8.11, 7.86], [9.22, 0.09, 8.09], [7.02, 7.03, 7.21], [8.27, 1.81, 0.32], [9.74, 10.63, 3.77], [1.88, 6.66, 0.45]]}}, "density": {"method": "The volume that VASP's r²SCAN+rVV10 gave after the learned potential's quench.", "known_error": "It was 4% from the measured density (root mean square) in 45 oxide glasses and dense films.", "g_per_cm3": 2.76}, "thermal_conductivity": {"method": "Calculated by the harmonic theory of Allen and Feldman, in r²SCAN+rVV10 without spin, by our plane-wave PAW DFT code. That relaxed the cell's atoms again at its volume, to 0.003 eV/Å, and found its force constants by perturbation theory, at 500 eV and Γ. They were interpolated to 4×4×4 wavevectors, with the long-ranged forces of the Born charges. A mode's diffusivity sums its couplings to the others by the heat flux, and we gave that sum's delta function a Gaussian's standard deviation of 1.2 meV, which is four spacings of the lower half of the modes. The modes have Bose–Einstein statistics, and the structure is frozen at every temperature. Anharmonicity, the long free paths of sound waves, any electrons' heat and a film's interfaces are left out.", "known_error": "It usually reads low, and it failed its check on films. For about 55 bulk oxide glasses at room temperature, it gave a median 0.8 of the measured value, and 0.65 to 1.1 for eight in ten. About a quarter of those were measured as diffusivities, which we multiplied by our own heat capacities. For 19 oxide and nitride films the median was 0.8 too, but that range was 0.5 to 1.6, and it predicted the changes between one laboratory's films no better than assuming none. In–Zn and In–Ga–Zn oxides read 0.45 to 0.75, and no oxide of Hf or Zr could be checked. Other temperatures are nearly unchecked, and the cold values can be much lower still, as Si₃N₄'s was at 100 K.", "at_300_k_w_per_m_k": 0.609, "along_x_y_and_z_at_300_k_w_per_m_k": [0.566, 0.635, 0.625], "by_temperature_w_per_m_k": {"100 K": 0.381, "150 K": 0.478, "200 K": 0.537, "250 K": 0.578, "300 K": 0.609, "400 K": 0.652, "500 K": 0.68, "600 K": 0.699}}, "dielectric_response": {"method": "Perturbation theory in r²SCAN+rVV10 by our DFT code, on a shifted 2×2×2 mesh, with the ions' part from the harmonic modes at Γ. One soft mode can dominate that part in a cell.", "known_error": "These weren't themselves checked against measurements. In 356 oxide cells both constants were a median 2% above those of a method in VASP, whose static constant erred by about 25% against measured oxides. That one was 1.6 to 1.8 times too high for five of nine films with much La or Zr, and only 0.4 to 0.6 of the four highest measured constants, those of Nb₂O₅, SrTa₂O₆, LaLuO₃ and a bismuth borate.", "electronic_dielectric_constant": 2.38, "static_dielectric_constant": 5.74, "mean_born_charges_e": {"Ge": 3.03, "K": 1.18, "O": -1.63, "Si": 3.12}}, "run_times": ["r²SCAN+rVV10 relaxation, perturbation theory with a field and Allen–Feldman sums in our DFT code (102 atoms): 586 s on 16 vCPUs (AMD EPYC)."]}